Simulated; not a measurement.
{"formula": "In2Te5", "space_group": "Cc", "property": "dielectric response", "method": {"name": "r²SCAN perturbation theory for the field, and r²SCAN+rVV10 finite displacements for the vibrations, at 0 K", "program": "dft", "known_error": "In our tests against measurements, in r²SCAN, electronic permittivities of main-group and closed-shell compounds were typically 4% too high (65 crystals), and static ones from 20 to 40 were 16% off (20, mostly measured at room temperature)."}, "notes": ["In our tests on crystals that have gaps under 1.5 eV and no Pb or Bi, the electronic permittivity was up to 40% off.", "The indices and the reflectance, at normal incidence, hold well below the gap and above the vibrations, and the polarisability is by Clausius and Mossotti's relation. A single permittivity is a mean over directions, and the single index and the reflectance follow from the mean electronic permittivity. The principal indices are listed lowest first, and the birefringence is their spread.", "Tensors have x along a and y in the plane of a and b, and a Born tensor is that of the atom at its site's listed position, with a row for each direction of the field. An element's sites are numbered in the structure's order.", "The listed frequencies are harmonic, at Γ and transverse, with each degenerate set given once. Stability away from Γ wasn't calculated.", "The static permittivity is for a cell that keeps its shape, so it leaves out any part from a piezoelectric strain.", "The values leave out spin–orbit coupling.", "The remaining notes are on the crystal's structure and ground state.", "Without spin–orbit coupling, a narrow gap in r²SCAN+rVV10 of a compound of Sb, Te, Hg or Tl can be too wide as well as too narrow."], "caution": "Some of these results are doubtful; see the notes after them.", "structure": {"cell": {"a": 4.338, "b": 16.612, "c": 13.643, "beta": 91.4}, "sites": [["In", "4a", 0, 0.0025, 0], ["In", "4a", 0.0141, 0.3848, 0.1695], ["Te", "4a", 0.0149, 0.0099, 0.7114], ["Te", "4a", 0.0264, 0.3064, 0.5896], ["Te", "4a", 0.4625, 0.3408, 0.4364], ["Te", "4a", 0.4863, 0.2699, 0.7405], ["Te", "4a", 0.4949, 0.1026, 0.4582]], "relaxed_in": "r²SCAN+rVV10", "starting_structure": "a calculated one from the Materials Project"}, "values": {"static_permittivity": 34.5, "electronic_permittivity": 11.8, "ionic_permittivity": 22.7, "refractive_index": 3.44, "principal_refractive_indices": [3.085, 3.272, 3.897], "birefringence": 0.812, "reflectance_below_the_gap": 0.301, "electronic_polarisability_Å3_per_formula_unit": 45.9, "static_permittivity_tensor": [[77.9, 0, 0.5], [0, 12.5, 0], [0.5, 0, 12.9]], "electronic_permittivity_tensor": [[15.2, 0, 0.3], [0, 9.52, 0], [0.3, 0, 10.7]], "born_charges_e": [{"site": "In1", "mean": 2.67, "tensor": [[2.97, -0.11, 0], [-0.01, 3.04, -1.02], [-0.03, 0.09, 2.0]]}, {"site": "In2", "mean": 2.57, "tensor": [[3.14, -0.14, 0.1], [0.01, 2.82, -0.97], [0.08, 0.24, 1.75]]}, {"site": "Te1", "mean": -1.84, "tensor": [[-2.49, -0.06, -0.02], [-0.03, -1.28, -0.42], [-0.06, 0.26, -1.75]]}, {"site": "Te2", "mean": 2.81, "tensor": [[7.21, 0.06, -0.05], [0.12, -1.05, -1.57], [-0.05, -0.86, 2.27]]}, {"site": "Te3", "mean": -2.46, "tensor": [[-4.29, -0.45, -0.04], [-0.1, -1.25, 0.42], [-0.28, 0.44, -1.82]]}, {"site": "Te4", "mean": -2.04, "tensor": [[-4.1, -0.24, 0.08], [-0.19, -0.87, 0.12], [0.37, 0.27, -1.14]]}, {"site": "Te5", "mean": -1.71, "tensor": [[-2.43, -0.02, -0.07], [0.03, -1.4, -0.51], [-0.02, 0.05, -1.3]]}], "infrared_active_frequencies_cm-1": [18, 20, 33, 33, 34, 36, 37, 39, 40, 51, 51, 53, 66, 66, 70, 82, 82, 91, 93, 108, 109, 116, 118, 125, 125, 130, 132, 139, 139, 140, 142, 143, 144, 159, 168, 193, 193, 202, 203], "permittivity_that_each_adds": [0.0, 0.12, 2.57, 4.26, 0.0, 0.01, 0.46, 0.03, 0.04, 1.38, 0.0, 11.0, 0.0, 0.0, 0.01, 0.02, 0.24, 0.03, 0.08, 0.09, 0.31, 0.4, 0.0, 0.02, 0.0, 0.0, 0.08, 0.0, 0.69, 0.13, 0.03, 0.02, 0.11, 0.3, 0.0, 0.22, 0.0, 0.0, 0.0], "other_optical_frequencies_cm-1": [], "highest_polar_longitudinal_frequency_cm-1": 204}, "ground_state": {"method": "r²SCAN+rVV10", "program": "dft", "energy_above_hull_meV_per_atom": 0, "magnetic_order": "none"}, "notes_on_the_results": {"notes": ["Light that passes straight through the layers has indices of 3.085 and 3.893, which differ by 0.808.", "Of the 22.7 that the ions add to the mean permittivity, 11.0 comes from the vibration at 53 cm⁻¹ (kinetic energy 90% Te), 4.26 from that at 33 cm⁻¹ (76% Te and 24% In) and 2.57 from that at 33 cm⁻¹ (64% Te and 36% In). The lowest vibration that adds 0.1 or more is at 20 cm⁻¹ (71% Te and 29% In), and adds 0.12. The polar vibrations' mean frequency, weighted by what each adds and taken over inverse squares, is 44 cm⁻¹.", "The lowest optical vibration's kinetic energy is 64% Te and 36% In, and the highest one's 67% In and 33% Te.", "The lowest frequency is too near zero to tell whether the crystal would distort, since for such a vibration a real one under 20 cm⁻¹ can't be told from an imaginary one."]}, "run_times": {"this_property": ["r²SCAN+rVV10 finite-difference Γ-point phonons with their ground state, 2 runs (14 atoms): 30 min (81 k-points) and 63 min (180 k-points) on 16 vCPUs (AMD EPYC).", "r²SCAN DFPT permittivity and Born charges with their ground state (14 atoms, 81 k-points, 864-point k-mesh for the field's response in a reduced basis): 17 min on 32 vCPUs (Intel Xeon).", "Together these used 34 vCPU-hours."]}}